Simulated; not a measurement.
{"formula": "Ba3Sn2VO9", "space_group": "C2/m", "property": "effective masses", "method": {"name": "r²SCAN+U without spin–orbit coupling or phonons, as the bare bands' conductivity masses, averaged over each edge's carriers at 300 K", "program": "The DFT code and BoltzTraP2 26.3.1"}, "notes": ["A carrier's mass is the harmonic mean over directions.", "The distance to the next band is the least at one k-point, among the states within 0.1 eV of the edge.", "The masses are averaged over magnetic domains.", "The moments are held in their order, which a real crystal may have lost at 300 K. Another order, even of nearly the same energy, can halve or double a heavy mass.", "Values are capped at 50 mₑ. A heavier mass is only rough, and the interpolation's noise can make it far too light.", "These masses can depend strongly on the U, and with the same U two codes differed by a quarter in one of our tests. Real carriers in such a crystal may hop as small polarons, which are left out.", "The remaining notes are on the crystal's structure and ground state.", "r²SCAN+U can choose the wrong magnetic order, or give one to a crystal that really has none.", "A U can give moments to a compound with one d electron that really has none, as it does the metal SrVO₃, and VO₂, whose ions really pair.", "With a U, an order of the d orbitals can distort a crystal far more than it really does."], "caution": "Some of these results are doubtful; see the notes after them.", "values": {"electron_mass_mₑ": 5.8, "electron_masses_by_direction_mₑ": {"along a": 2.7, "along b": 7.8, "along c": "over 50"}, "electron_density_of_states_mass_mₑ": 8.4, "effective_density_of_conduction_states_at_300_K_per_cm3": 6.1e+20, "distance_to_the_next_conduction_band_of_its_spin_eV": 0.0, "hole_mass_mₑ": 8.7, "hole_masses_by_direction_mₑ": {"at 26° from [10−1]": 7.1, "along b": 8.7, "at 6° from [101]": 11}, "hole_density_of_states_mass_mₑ": 6.3, "effective_density_of_valence_states_at_300_K_per_cm3": 4e+20, "distance_to_the_next_valence_band_of_its_spin_eV": 0.97}, "structure": {"cell": {"a": 9.933, "b": 5.789, "c": 7.057, "beta": 90.83}, "sites": [["Ba", "2a", 0, 0, 0], ["Ba", "4i", 0.3349, 0, 0.3358], ["Sn", "4i", 0.3329, 0, 0.8284], ["V", "2c", 0, 0, 0.5], ["O", "2b", 0, 0.5, 0], ["O", "4e", 0.25, 0.25, 0], ["O", "4i", 0.1541, 0, 0.6599], ["O", "8j", 0.0856, 0.2459, 0.3395]], "relaxed_in": "r²SCAN+U (U = 1 eV on V)", "starting_structure": "a calculated one from the Alexandria database"}, "ground_state": {"method": "r²SCAN+U", "program": "dft", "energy_above_hull_meV_per_atom": 60, "magnetic_order": "antiferromagnetic"}, "notes_on_the_results": {"notes": ["Electrons: 2.69 mₑ along a, 7.84 along b and 70 along c, with a harmonic mean of 5.83. Their density-of-states mass, with all bands and valleys, is 8.41 mₑ. At the edge's own wavevector, the next band of its spin lies 0.11 eV higher. Among the states within 0.1 eV of the edge, that vertical distance falls to zero.", "The gap of these bands, 1.26 eV, is well under HSE06's, 2.87, but HSE06 can overstate the gaps of such compounds, so either may be the nearer.", "The magnetic cell is twice as large as the crystal's primitive cell. That folds the bands, so the next band can be the same one, brought from another wavevector.", "The remaining notes are on the crystal's structure and ground state.", "The crystal's relaxation began in space group P-3m1 with 15 atoms in the primitive cell, and didn't keep that symmetry."], "on_the_method": {"known_error": "We have no test on magnets or on bands as narrow as its electrons' and holes', whose masses depend strongly on the functional and the U, and whose real carriers often hop as small polarons."}}, "run_times": {"this_property": ["r²SCAN+U single point with band energies, 5 runs (30 atoms, 120 k-points, spin-polarised): from 44 s (bands at 61 k-points) to 3.1 min (bands at 320 k-points) on 16 vCPUs (AMD EPYC), summing to 12 min.", "BoltzTraP2, band interpolation and Boltzmann transport (30 atoms, 6 bands, 583 irreducible k-points): 7 s on 4 vCPUs (AMD EPYC).", "Together these used 3.1 vCPU-hours."]}}